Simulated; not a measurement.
{"formula": "NiSe4", "space_group": "P2_1/c", "property": "electric field gradients and quadrupole couplings", "method": {"name": "r²SCAN+rVV10", "program": "our DFT code", "known_error": "In our tests on 74 crystals, none a known magnet or with a U, 83 quadrupole couplings lay typically 10% from the measured ones, but small ones can be far off, and in four salts with nearly degenerate d orbitals Fe's Mössbauer splittings were mostly 1.6 to 3 times too large."}, "notes": ["The gradients are for atoms at rest. Vzz is the tensor's principal value of largest size. A coupling is the size of eQVzz/h, for the isotope's tabulated quadrupole moment Q (Stone, IAEA, INDC(NDS)-0833, 2021). A site's number counts its element's sites in the structure's order.", "The gradient at Ni is less sure than the known error says. In our repeats of gradients over 0.3 × 10²¹ V/m² that passed our other checks, our DFT code's and VASP's sizes differed by over a quarter at 17 of 48 sites of Ni and 12 of 44 of Ir, against 4% of all others.", "The gradients are those of the magnetic state, whose order, uneven filling of the orbitals or slight distortion can give a site a gradient or an asymmetry that the structure's symmetry forbids. Where it makes a site's atoms differ, the largest is given. An NQR line leaves out the hyperfine field of that order, which would split it.", "The remaining notes are on the crystal's structure and ground state.", "Without a U, r²SCAN+rVV10 can turn an insulating sulfide or selenide with moments into a metal, as r²SCAN did GaV₄S₈ in our tests, though most such metals had no gap in HSE06 either."], "caution": "Some of these results are doubtful; see the notes after them.", "structure": {"cell": {"a": 6.447, "b": 4.896, "c": 6.776, "beta": 92}, "sites": [["Ni", "2a", 0, 0, 0], ["Se", "4e", 0.1866, 0.1835, 0.7246], ["Se", "4e", 0.2805, 0.6867, 0.0348]], "relaxed_in": "r²SCAN+rVV10", "starting_structure": "a calculated one from the Alexandria database"}, "values": {"sites": {"Ni": {"Vzz_1e21_V_per_m2": 2.85, "asymmetry": 0.67, "Vzz_axis": "towards a neighbouring Se", "isotope": "61Ni", "quadrupole_coupling_size_MHz": 11.2, "highest_NQR_line_MHz": 5.98}, "Se1": {"Vzz_1e21_V_per_m2": 29.5, "asymmetry": 0.96}, "Se2": {"Vzz_1e21_V_per_m2": 37.2, "asymmetry": 0.56}}}, "ground_state": {"method": "r²SCAN+rVV10", "program": "our DFT code", "energy_above_hull_meV_per_atom": 77, "magnetic_order": "ferromagnetic"}, "notes_on_the_results": {"notes": ["By Löwdin's projections, Ni's d orbitals hold 8.69 electrons, and dxy + dx²−y² − (dxz + dyz)/2 − dz² is +0.06, with z along the axis of Vzz. These counts move charge from anions to cations, so they compare only between sites with like neighbours, and to about 0.03 electron. A positive imbalance makes Vzz more positive, but uneven p orbitals, which aren't counted, often outweigh it.", "At Se1 and Se2, a coarser mesh of k-points may change the gradient by up to a quarter, or by 0.04 × 10²¹ V/m² where it is small.", "Where the asymmetry is near 1, Vzz's sign and axis say little.", "The remaining notes are on the crystal's structure and ground state.", "DFT often gives a metal weak moments that the real one lacks, so this one's may not be real."]}, "run_times": {"this_property": ["Our DFT code, r²SCAN+rVV10 single point with electric field gradients, 2 runs (10 atoms, spin-polarised): 3.4 min (880 k-points) and 5.0 min (1,848 k-points) on 16 vCPUs (Intel Xeon).", "Our DFT code, r²SCAN+rVV10 single point (10 atoms, 512 k-points, spin-polarised): 83 s on 16 vCPUs (AMD EPYC).", "Together these used 2.6 vCPU-hours."]}}